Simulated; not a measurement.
{"title": "Bi dissolved in Cu", "series": ["Bi in elemental metals, on the host's site", "Guests in Cu, on the host's site"], "method": "Plane-wave PAW DFT in our DFT code, in a neutral periodic cell of the ideal crystal, of fixed size, at 0 K, with no zero-point energy or spin–orbit coupling. The learned potential PET-MAD-S 1.6 proposed starting structures, and gives none of the values. r²SCAN relaxed them with quicker settings: a 2×2×2 k-mesh, a smearing of 0.2 eV, coarser grids, larger cores for a host's late metals, and plane waves that fade out around 390 eV. r²SCAN's energies are single points at those structures, on a 6×6×6 mesh (interpolated from a coarser one) with that cutoff at 450 eV and a search for lower electronic and magnetic states, and are extrapolated from a smearing of 0.1 eV to none. PBEsol, RPBE and optB86b-vdW gave single points on the coarse mesh, with spin only where r²SCAN has moments and with those structures stretched to each one's own lattice, and take r²SCAN's correction for the mesh.", "definitions": "A solution energy is that of putting one guest atom in the crystal, and is positive where that costs energy. The guest comes from rhombohedral Bi. A removed host atom joins the host. A relaxation volume is by how much the defect would swell a free crystal, from the cell's pressure. The strain energy is roughly what that swelling would take off the solution energy, and hasn't been taken off. A route's highest saddle includes the making of any vacancy, and so is its activation energy in equilibrium, along its easiest direction. Routes and sites that aren't listed aren't compared, and may be lower.", "known_errors": "These solution energies haven't been checked against measurements. In metals, solutes' activation energies by vacancies were on average 6% off the measured ones, and their differences 74%. That misses our mark for the differences. In tests, a final mesh 1.6 times as dense moved 9 solution energies by 0.03 eV on average (0.9% of their size, and 0.06 eV at most). Cells of twice the size moved 15 solution energies by 0.05 eV on average (1.4% of their size, and 0.19 eV at most). VASP in our DFT code's place moved 9 solution energies by 0.01 eV on average (0.3% of their size, and 0.03 eV at most).", "host": {"name": "Cu", "structure": "face-centred cubic", "space_group": "Fm-3m (225)", "r²SCAN lattice constants, Å": [3.576, 3.576, 3.576], "r²SCAN bulk modulus, GPa": 162, "supercell": "108 sites, at least 10.73 Å from their images"}, "sites": {"on the Cu site": {"solution energy, eV": {"r²SCAN": 1.94, "PBEsol": 1.84, "RPBE": 1.72, "optB86b-vdW": 1.77}, "agreement": "r²SCAN, PBEsol, RPBE and optB86b-vdW put it from 1.72 to 1.94 eV, a spread of 11% of r²SCAN's value.", "in r²SCAN": {"guest's nearest atoms' distances, Å": {"Cu": [2.67, 2.67, 2.67, 2.67, 2.67, 2.67, 2.67, 2.67, 2.67, 2.67, 2.67, 2.67]}, "guest's Bader charge, e": 0.16, "guest's Bader volume, Å³": 18.6, "guest's moment, μB": 0.0, "relaxation volume, Å³": 16.5, "those distances in the perfect crystal, Å": {"Cu": [2.53, 2.53, 2.53, 2.53, 2.53, 2.53, 2.53, 2.53, 2.53, 2.53, 2.53, 2.53]}, "guest's distance from the site, Å": 0.0, "largest move of a host atom, Å": 0.14, "strain energy of the fixed cell, eV": 0.11, "atoms around the guest (x y z from it, Å)": "Cu 0.00 -1.89 1.89; Cu -1.89 -1.89 0.00; Cu 0.00 1.89 1.88; Cu -1.89 0.00 1.88; Cu 1.89 0.00 1.89; Cu 1.89 -1.89 0.00; Cu -1.89 1.89 0.00; Cu 0.00 -1.88 -1.89; Cu 1.89 1.89 0.00; Cu -1.88 0.00 -1.89; Cu 0.00 1.89 -1.89; Cu 1.89 0.00 -1.89"}}}, "compared": {"each route's highest saddle over the guest on its lowest site, eV": {"by vacancies": {"r²SCAN": 1.45, "PBEsol": 1.53, "RPBE": 1.21, "optB86b-vdW": 1.39}}}, "run_times": ["r²SCAN relaxation of the perfect supercell, in our DFT code (108 atoms): 44 s on 16 vCPUs (AMD EPYC).", "r²SCAN single points at the full cutoff, on the fine mesh with a search for lower electronic states, and on the coarse mesh, in our DFT code (108 atoms): 1,082 s on 16 vCPUs (AMD EPYC).", "single points in PBEsol, RPBE, optB86b-vdW, in our DFT code (108 atoms): 160 s on 8 vCPUs (AMD EPYC).", "relaxations of a reference crystal or molecule in each functional, in our DFT code, 4 runs (1 to 6 atoms): 7 to 60 s each on 8 vCPUs (AMD EPYC).", "a search for single sites' forms with the learned potential PET-MAD-S 1.6, which only proposes structures (108 atoms): 92 s on 4 vCPUs (AMD EPYC).", "r²SCAN relaxations of one site, in our DFT code (108 atoms): 73 s on 8 vCPUs (AMD EPYC 9755).", "r²SCAN single points at the full cutoff, on the fine mesh with a search for lower electronic states, and on the coarse mesh, in our DFT code (108 atoms): 36 s on one H100.", "single points in PBEsol, RPBE, optB86b-vdW, in our DFT code (108 atoms): 13 s on one H100."]}